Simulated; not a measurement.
{"step": "CF4* → CF3* + F*", "face": "W(110)", "about": "Part of a network of reactions for the thermal atomic layer deposition of W on itself. The slab was cut from the crystal at rev-vdW-DF2's lattice (a = 3.172 Å), and is 6.7 Å thick, with its lowest 50% of atoms held. In rev-vdW-DF2's tests of this slab with Cl, CO and an adatom, a finer k-mesh than the energies' moved an energy of adsorption by up to 0.04 eV (2.1%), a wider cell (where the site was the same) by 0.010 eV (0.5%), and more held layers by 0.02 eV (0.8%), where the percentages are of those energies' mean size.", "method": "Plane-wave PAW DFT in our DFT code. rev-vdW-DF2 made the structures and vibrations, from starts that learned potentials proposed, and r²SCAN+rVV10, optB88-vdW and RPBE are single points on those structures. optB88-vdW is close kin to rev-vdW-DF2, so their agreement shows little, and RPBE has no dispersion, so it binds large fragments too weakly. A star marks what is adsorbed. Each fragment is alone in its cell on a clean face, where a film that grows is crowded and rough. Energies are electronic, with no zero-point energy unless they say so. The slab is W64, with its lowest 32 atoms held, in a cell of 1.14 nm² by 25 Å, with a dipole correction. Its k-mesh is 3×3 for structures and 3×3 for energies, which are extrapolated from a Gaussian smearing of 0.2 eV. Each energy had a search for lower electronic states. rev-vdW-DF2's also tested for a magnet, and the other methods have spin only where it found one. Wavenumbers are with the slab held still, so by the reduced mass the stretch of a bond to one of its atoms is too low, by up to about half where that atom is much the lighter. Reactants and products are each at their lowest found, and apart, from runs that aren't among those timed here. Free molecules and solids were relaxed in rev-vdW-DF2 too, in cells and meshes of their own, and each method has one cutoff for them and the slab. Atoms count as bonded within 1.22 times the sum of their covalent radii plus 0.1 Å, and hollows of different stacking aren't told apart.", "search": "The learned potential PET-MAD began 18 scans and 40 guesses with the bonds half made, and refined the lowest, which it also tried at 24 other places. Another learned potential climbed from 32 copies of the lowest tops. DFT tried 3 of the lowest paths, and a lower one may exist. Moves between sites and conformers are taken to be faster than the step. One calculator jumped between all these structures, which is the likely cause of any warning on its trajectory's energy.", "known_errors": ["Against 15 barriers of small molecules on Ru, Rh, Ir and NiAl, derived from measurements (three are those of functionals that match molecular beams, one of them RPBE), the mean absolute error was 0.41 eV (46% of the mean size) in rev-vdW-DF2, 0.50 (55%) in r²SCAN+rVV10, 0.35 (39%) in optB88-vdW and 0.16 (18%) in RPBE. On average rev-vdW-DF2 put the 7 from the gas 0.56 eV (77%) too low, the 5 splittings on the surface 0.29 eV (31%) too low and the 3 recombinations 0.28 eV (22%) too high. In rev-vdW-DF2, 29 differences between them of over 0.2 eV (0.87 on average) were 58% off, and 86% had the right sign. So rev-vdW-DF2 missed our pass mark (0.2 eV and 25%, with differences under 50% off and 85% right in sign). RPBE met it. Trends between faces are barely tested. No measured case had a halogen, a precursor or a large ligand, or was on Mo or a silicide.", "A random 162 steps were searched again on PET-MAD alone, about three times as hard and from another seed. In rev-vdW-DF2 its top was over 0.1 eV lower (about 14% of a typical barrier) in 24, and that much higher in 11. Only 10 of the lower ones were converged saddles that lead to the products, and those were at most 0.5 eV lower.", "As a test of the program alone, VASP made r²SCAN+rVV10 single points on the same structures for 1099 steps of smaller fragments without spin. Its barriers differed from our DFT code's by a mean 0.004 eV (0.6% of their mean size), and by at most 0.03."], "outcome": "The top is a saddle that was converged on DFT's forces, with a negative curvature along its mode. DFT relaxations from its two sides gave the structures before and after it. Those could stop at 0.05 eV/Å, so either may be a shelf and no true minimum.", "top_above_the_reactants_eV": {"rev-vdW-DF2": 1.17, "r²SCAN+rVV10": 1.26, "optB88-vdW": 1.12, "RPBE": 1.44, "range": "0.32 eV, 26% of their mean size (0.14 eV without RPBE)"}, "top_above_the_free_molecule_eV": {"rev-vdW-DF2": 1.03, "r²SCAN+rVV10": 1.05, "optB88-vdW": 0.92, "RPBE": 1.51, "range": "0.59 eV, 52% of their mean size (0.13 eV without RPBE)", "signs": "agree"}, "reaction_energy_eV": {"rev-vdW-DF2": -1.69, "r²SCAN+rVV10": -1.85, "optB88-vdW": -1.77, "RPBE": -1.0, "range": "0.85 eV, 54% of their mean size (0.16 eV without RPBE)", "signs": "agree"}, "rates": {"about": "By transition-state theory, at kT/h over the highest in free energy of the top and the two sides, with no tunnelling, diffusion or count of equivalent paths. Where two fragments meet, a constant is per site, and is to be multiplied by both coverages. The adsorbate's atoms vibrate harmonically on a rigid slab, with imaginary modes and those under 50 cm⁻¹ raised to that, which understates the entropy of what is loosely bound.", "°C": [200, 300, 400], "forward": {"rev-vdW-DF2_zero_point_change_to_the_top_eV": -0.08, "rev-vdW-DF2_prefactor_over_the_top_at_300_°C_per_s": "4.2e+12", "log10_rate_constant_per_s": {"rev-vdW-DF2": [0.9, 3.0, 4.5], "r²SCAN+rVV10": [-0.1, 2.2, 3.8], "optB88-vdW": [1.4, 3.4, 4.9], "RPBE": [-2.0, 0.6, 2.5], "range": [3.4, 2.8, 2.4], "range_without_RPBE": [1.5, 1.2, 1.1]}}, "backward": {"rev-vdW-DF2_zero_point_change_to_the_top_eV": 0.02, "rev-vdW-DF2_prefactor_over_the_top_at_300_°C_per_s": "7.5e+13", "log10_rate_constant_per_s": {"rev-vdW-DF2": [-16.8, -11.5, -7.7], "r²SCAN+rVV10": [-19.5, -13.7, -9.6], "optB88-vdW": [-17.2, -11.8, -8.0], "RPBE": [-12.4, -7.8, -4.5], "range": [7.1, 5.9, 5.1], "range_without_RPBE": [2.7, 2.2, 1.9]}}, "from_the_gas": {"about": "Of an ideal gas that is trapped at every collision, and then either leaves or takes this step, on 15 sites a nm².", "collisions_per_site_and_s_at_10_Pa": [8600.0, 7800.0, 7200.0], "log10_chance_per_collision": {"rev-vdW-DF2": [-12.6, -10.6, -9.1], "r²SCAN+rVV10": [-12.9, -10.8, -9.3], "optB88-vdW": [-11.5, -9.6, -8.3], "RPBE": [-17.8, -14.8, -12.7], "range": [6.3, 5.2, 4.4], "range_without_RPBE": [1.4, 1.2, 1.0]}}}, "in_rev-vdW-DF2": {"apart": {"CF4*": "no bond to the slab", "F*": "F to 2 W", "CF3*": "F to 1 W (×2); C to 1 W"}, "along_the_path": {"before": {"eV_against_the_top_on_the_structures_mesh": -1.16, "parting_C2–F4_Å": 1.34, "bonded": "no bond to the slab"}, "top": {"eV_against_the_top_on_the_structures_mesh": 0.0, "parting_C2–F4_Å": 1.9, "bonded": "F to 2 W"}, "after": {"eV_against_the_top_on_the_structures_mesh": -2.82, "parting_C2–F4_Å": 3.13, "bonded": "F to 1 W (×2); C to 1 W; F to 2 W"}}, "at_the_top": {"bonds_to_the_slab_Å": {"F4–W(s)": [2.26, 2.42]}, "own_bonds_Å": {"F1–C2": 1.31, "C2–F3": 1.31, "C2–F5": 1.31}, "bader_charge_e": -0.39, "bader_charges_e": {"F1": -0.62, "C2": 2.12, "F3": -0.62, "F4": -0.65, "F5": -0.61}, "work_function_eV": {"clean": 5.02, "with_it": 4.58}, "d_band_centre_of_the_bonded_atoms_when_clean_eV": 0.0, "moment_of_the_cell_μB": 0.36, "largest_move_of_a_slab_atom_Å": 0.05, "wavenumbers_cm-1": "398i 16 19 27 77 91 132 212 252 504 508 659 906 1259 1263", "structure_Å": "F1 0.00 0.00 3.61; C2 0.87 -0.98 3.58; F3 0.32 -2.17 3.63; F4 1.73 -0.87 1.90; F5 1.84 -0.83 4.46; W(s) 2.05 -2.37 0.03; W(s) 1.09 0.24 0.03"}}, "notes": ["No barrier was sought between the gas and its adsorbed state."], "run_times": ["a search for a fragment's poses with the learned potential PET-MAD (69 atoms): 408 s on 16 vCPUs (AMD EPYC).", "a search for a step's saddles with the learned potential PET-MAD (69 atoms): 2,032 s on 16 vCPUs (Intel Xeon).", "rev-vdW-DF2 search for a saddle and its ends in our DFT code, with the learned potential PET-MAD choosing the steps, 3 runs (69 atoms): 3,318 to 5,804 s each on 16 vCPUs (AMD EPYC, Intel Xeon).", "rev-vdW-DF2 relaxation of a slab in our DFT code (64 atoms): 78 s on 16 vCPUs (Intel Xeon).", "rev-vdW-DF2 single point on a slab in our DFT code, with a search for lower electronic states, 4 runs (64 to 69 atoms): 122 to 1,015 s each on 16 vCPUs (AMD EPYC, Intel Xeon).", "r²SCAN+rVV10 single point on a slab in our DFT code, with a search for lower electronic states, 3 runs (64 to 69 atoms): 151 to 1,747 s each on 16 vCPUs (AMD EPYC, Intel Xeon).", "optB88-vdW single point on a slab in our DFT code, with a search for lower electronic states, 3 runs (64 to 69 atoms): 45 to 398 s each on 16 vCPUs (AMD EPYC).", "RPBE single point on a slab in our DFT code, with a search for lower electronic states, 3 runs (64 to 69 atoms): 29 to 962 s each on 16 vCPUs (AMD EPYC, Intel Xeon).", "searches for saddles and their ends with a learned potential, and not DFT (69 atoms): 72 s on one shared H100.", "rev-vdW-DF2 force constants of an adsorbate by finite differences in our DFT code, 2 runs (69 atoms): 1,190 to 5,101 s each on 16 vCPUs (Intel Xeon)."]}